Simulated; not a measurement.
{"guest": "Mn", "face": "Mo(321)", "about": "Mn in place of Mo, from the face inwards. That bears on whether it gathers at the face of a growing film of Mo, or is buried in it. The face was cut from the crystal with a = 3.15 Å. It has narrow (110) terraces, between close-packed steps.", "method": "Plane-wave PAW DFT in VASP 6.6.1, with its usual datasets at 450 eV. rev-vdW-DF2 made the structures, from the proposals of the learned potential PET-MAD. RPBE, BEEF-vdW and r²SCAN+rVV10 are single points on those, with all lengths scaled to each one's own lattice. The face is an ideal one, in a small cell with no other defect, and energies are electronic unless they say otherwise. The slab is Mo39, 9.9 Å thick with its lowest 12 atoms held, in a cell of 0.56 nm² by 23.6 Å. Its k-mesh is 3×3 for structures and 4×5 shifted for energies, which are extrapolated from a Gaussian smearing of 0.2 eV, and have a dipole correction. The guest's runs have spin, starting with a moment on the guest or from another method's orbitals, and rev-vdW-DF2's nonlocal term has its form for spin. Against rev-vdW-DF2's, lengths are +0.9% in RPBE, +0.6% in BEEF-vdW, +0.0% in r²SCAN+rVV10. The guest is counted from a free Mn atom, in the gas, and the atom that it replaces from solid Mo.", "search": "One Mo atom was replaced in each of 4 of its planes. At each site, PET-MAD relaxed 32 starts up to 1.5 Å off the site, and DFT the lowest one or two that stayed within 2.4 Å of it and left the other atoms on theirs. Any structure in which whole planes of the film had slid was set aside, even if lower, since these values are for the unfaulted film. The guest may be lower between the atoms, on top of the face, or where a neighbour has filled the site, none of which is sought here, and nor is any barrier.", "known_errors": ["Our check against measurements, mostly quoted ones, had only lone atoms in pure metals, with no halogen and only two on a lattice site. It added the interstitials' zero-point energies. For the deepest H's energy against the enthalpy of solution in the bulk, in 14 cases (H), rev-vdW-DF2 was off by a mean 0.11 eV (24% of their mean size), and by 21% in the changes between them, which met our mark. The first figure is 42% in RPBE, 52% in BEEF-vdW and 23% in r²SCAN+rVV10. For the face's state against the deepest, beside the enthalpy of segregation, in 15 cases (C, S, Si and H), rev-vdW-DF2 was off by a mean 0.29 eV (23% of their mean size), and by 56% in the changes between them, which missed our mark. The first figure is 25% in RPBE, 25% in BEEF-vdW and 30% in r²SCAN+rVV10. Those on a lattice site were off by 0.70 eV (50%) and 0.75 eV (79%), against measurements that we had marked beforehand as weak.", "In random samples, the differences between a case's states and tops moved by a mean 0.01 eV (1% of their mean size) and at most 0.10 eV, in 174 cases, with two more k-points each way in rev-vdW-DF2. Lone atoms' formation energies then moved by a mean 0.01 eV (1% of their mean size) and at most 0.14 eV, in 171 cases. The Bader charges' grid wasn't tested.", "Our DFT code, a second code with its own datasets, differed on the energies between states and tops by a mean 0.02 eV (1% of their mean size) and at most 0.14 eV, in 122 cases, and in r²SCAN+rVV10 by a mean 0.02 eV (1% of their mean size) and at most 0.15 eV, in 122 cases. It didn't repeat the formation energies.", "On lattice sites, a larger slab moved those differences in rev-vdW-DF2 by a mean 0.11 eV (13% of their mean size) and at most 0.53 eV, in 18 cases, and the formation energies by a mean 0.09 eV (5% of their mean size) and at most 0.59 eV, in 20 cases.", "Between the atoms, a larger slab moved those differences in rev-vdW-DF2 by a mean 0.08 eV (4% of their mean size) and at most 0.37 eV, in 9 cases, and the formation energies by a mean 0.05 eV (4% of their mean size) and at most 0.20 eV, in 9 cases.", "With three times the starts, on the same potential, 1 of 119 states and 1 of 15 tops were new or over 0.05 eV lower."], "sites": [{"site_under_the_outermost_atoms_Å": 0.0, "the_guest_lies": "in the site", "formation_energy_eV": {"rev-vdW-DF2": -4.0, "RPBE": -3.43, "BEEF-vdW": -3.55, "r²SCAN+rVV10": -3.87, "range": "0.57 eV, 15% of their mean size", "signs": "agree"}, "energy_over_that_at_4.0_Å_eV": {"rev-vdW-DF2": -0.61, "RPBE": -0.64, "BEEF-vdW": -0.68, "r²SCAN+rVV10": -0.86, "range": "0.25 eV, 36% of their mean size", "signs": "agree"}, "in_rev-vdW-DF2": {"move_off_the_site_Å": 0.03, "height_over_the_clean_face's_outermost_atoms_Å": -0.01, "nearest_neighbours_Å": {"Mo": [2.55, 2.65, 2.69, 2.73, 2.78, 2.98, 3.0, 3.07]}, "bader_charge_e": 0.0, "largest_move_of_a_film_atom_Å": 0.05, "change_of_the_cell's_moment_μB": 2.8, "it_and_its_neighbours_Å": "Mn 0.00 0.00 -0.01; Mo -0.86 -0.45 -2.37; Mo 0.96 2.01 -1.47; Mo 0.92 -2.42 -0.75; Mo -2.73 0.01 -0.01; Mo 2.78 0.00 -0.02; Mo 1.85 -0.44 -2.31; Mo -1.78 1.95 -1.46; Mo -1.81 -2.36 -0.75"}}, {"site_under_the_outermost_atoms_Å": 0.7, "the_guest_lies": "in the site", "formation_energy_eV": {"rev-vdW-DF2": -3.8, "RPBE": -3.21, "BEEF-vdW": -3.32, "r²SCAN+rVV10": -3.55, "range": "0.59 eV, 17% of their mean size", "signs": "agree"}, "energy_over_that_at_4.0_Å_eV": {"rev-vdW-DF2": -0.41, "RPBE": -0.42, "BEEF-vdW": -0.46, "r²SCAN+rVV10": -0.53, "range": "0.12 eV, 26% of their mean size", "signs": "agree"}, "in_rev-vdW-DF2": {"move_off_the_site_Å": 0.08, "height_over_the_clean_face's_outermost_atoms_Å": -0.83, "nearest_neighbours_Å": {"Mo": [2.54, 2.67, 2.67, 2.69, 2.73, 2.74, 2.99, 3.03, 3.05]}, "bader_charge_e": 0.04, "largest_move_of_a_film_atom_Å": 0.05, "change_of_the_cell's_moment_μB": 2.3, "it_and_its_neighbours_Å": "Mn 0.00 0.00 -0.83; Mo -0.82 -0.49 -3.18; Mo 1.00 1.96 -2.34; Mo -0.87 2.39 -0.02; Mo 0.97 -2.43 -1.45; Mo -2.73 0.00 -0.76; Mo 2.74 -0.02 -0.75; Mo -1.72 1.93 -2.33; Mo 1.90 -0.47 -3.14; Mo -1.76 -2.40 -1.47"}}, {"site_under_the_outermost_atoms_Å": 2.3, "the_guest_lies": "in the site", "formation_energy_eV": {"rev-vdW-DF2": -3.42, "RPBE": -2.8, "BEEF-vdW": -2.9, "r²SCAN+rVV10": -3.01, "range": "0.62 eV, 20% of their mean size", "signs": "agree"}, "energy_over_that_at_4.0_Å_eV": {"rev-vdW-DF2": -0.03, "RPBE": -0.01, "BEEF-vdW": -0.03, "r²SCAN+rVV10": 0.0, "range": "0.03 eV, of values near zero", "signs": "too near zero to tell"}, "in_rev-vdW-DF2": {"move_off_the_site_Å": 0.04, "height_over_the_clean_face's_outermost_atoms_Å": -2.36, "nearest_neighbours_Å": {"Mo": [2.45, 2.69, 2.69, 2.71, 2.71, 2.72, 2.73, 2.74]}, "bader_charge_e": 0.09, "largest_move_of_a_film_atom_Å": 0.1, "change_of_the_cell's_moment_μB": 1.8, "it_and_its_neighbours_Å": "Mn 0.00 0.00 -2.36; Mo 0.80 0.42 -0.08; Mo 2.69 -0.01 -2.35; Mo 0.89 1.93 -4.01; Mo 0.88 -2.43 -3.17; Mo -0.94 -0.48 -4.86; Mo -2.72 -0.02 -2.35; Mo -1.02 -1.97 -0.77; Mo -0.96 2.41 -1.48"}}, {"site_under_the_outermost_atoms_Å": 4.0, "the_guest_lies": "in the site", "formation_energy_eV": {"rev-vdW-DF2": -3.39, "RPBE": -2.79, "BEEF-vdW": -2.87, "r²SCAN+rVV10": -3.02, "range": "0.60 eV, 20% of their mean size", "signs": "agree"}, "in_rev-vdW-DF2": {"move_off_the_site_Å": 0.02, "height_over_the_clean_face's_outermost_atoms_Å": -4.02, "nearest_neighbours_Å": {"Mo": [2.7, 2.7, 2.71, 2.71, 2.71, 2.72, 2.73, 2.77, 3.1, 3.11, 3.12, 3.15, 3.15, 3.16]}, "bader_charge_e": 0.04, "largest_move_of_a_film_atom_Å": 0.06, "change_of_the_cell's_moment_μB": 2.1, "it_and_its_neighbours_Å": "Mn 0.00 0.00 -4.02; Mo 0.86 1.92 -5.70; Mo 2.70 0.00 -4.02; Mo 0.86 0.48 -1.49; Mo 0.87 -2.42 -4.87; Mo -0.93 -1.94 -2.36; Mo -0.93 2.41 -3.18; Mo -2.73 0.00 -4.02; Mo -0.96 -0.49 -6.56; Mo 1.78 -1.93 -2.36; Mo 1.78 2.40 -3.18; Mo 1.75 -0.49 -6.56; Mo -1.85 1.91 -5.70; Mo -1.84 -2.42 -4.86; Mo -1.87 0.47 -1.51"}}], "doubts": ["Some of these results are doubtful; see the notes after them."], "notes_on_the_results": {"doubts": ["The state at 4.0 Å has a moment in r²SCAN+rVV10 that differs from rev-vdW-DF2's by over 0.8 μB, so that method's structure may differ too."]}, "run_times": ["rev-vdW-DF2 single points on a crystal at several volumes in VASP (1 atoms): 353 s on 16 vCPUs (AMD EPYC).", "RPBE single points on a crystal at several volumes in VASP (1 atoms): 25 s on 16 vCPUs (AMD EPYC).", "BEEF-vdW single points on a crystal at several volumes in VASP (1 atoms): 420 s on 16 vCPUs (AMD EPYC).", "r²SCAN+rVV10 single points on a crystal at several volumes in VASP (1 atoms): 94 s on 16 vCPUs (AMD EPYC).", "a search with the learned potential PET-MAD, 5 runs (39 atoms): 31 to 48 s each on 16 vCPUs (AMD EPYC).", "rev-vdW-DF2 relaxation of a slab in VASP, with the learned potential PET-MAD choosing the steps, 6 runs (39 atoms): 684 to 4,380 s each on 16 vCPUs (AMD EPYC).", "rev-vdW-DF2 single point on a slab in VASP, with Bader's charges by critic2, 5 runs (39 atoms): 517 to 1,326 s each on 16 vCPUs (AMD EPYC, Intel Xeon).", "RPBE, BEEF-vdW and r²SCAN+rVV10 single points on a slab in VASP, 5 runs (39 atoms): 3,189 to 6,684 s each on 16 vCPUs (AMD EPYC).", "rev-vdW-DF2 test for spin in VASP (39 atoms): 1,044 s on 16 vCPUs (AMD EPYC).", "rev-vdW-DF2 relaxation of a molecule, and its single points in four functionals, in VASP, 2 runs (1 to 2 atoms): 132 to 882 s each on 16 vCPUs (AMD EPYC)."]}